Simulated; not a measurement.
{"formula": "GeS2", "space_group": "P4_2/nmc", "property": "vacancy", "of": {"defect": "S vacancy", "charge": 0}, "method": {"name": "r²SCAN+rVV10 supercell, relaxed in a fixed cell", "program": "dft", "known_error": "In 25 pure metals the vacancy's energy was 0.3 eV from the measured one on average and up to 1.1 eV off, and five vacancies other than O's in compounds with a gap were 0.2 to 1.1 eV too low; no alloy or metallic compound was checked, and of magnetic compounds only two oxides, whose O vacancies were 0.3 and 0.9 eV too high."}, "notes": ["It is in a supercell of 60 atoms that repeats every 11.0 Å.", "In the compound the chemical potential of S is at most its element's, and wherever it is lower, the vacancy costs less by as much.", "Only the neutral defect was calculated, though in a crystal with a gap a charged one may cost less.", "The remaining notes are on the crystal's structure and ground state.", "A real form can lie above another if it is made at high pressure or temperature. DFT can also misrank two forms, as r²SCAN puts rutile above anatase, and hcp Co above bcc.", "The gap in r²SCAN+rVV10 is typically 20 to 30% too narrow, by our tests."], "caution": "The crystal's structure or ground state is in some doubt; see the notes after the results.", "structure": {"origin_choice": 2, "cell": {"a": 3.476, "c": 11.006}, "sites": [["Ge", "2a", 0.75, 0.25, 0.75], ["S", "4d", 0.25, 0.25, 0.1221]], "relaxed_in": "r²SCAN+rVV10", "starting_structure": "a calculated one from the Materials Project"}, "values": {"formation_energy_with_its_atom_put_in_its_element_eV": 1.58, "the_same_with_no_atom_moved_eV": 2.13, "element_as": "orthorhombic S₈ (space group Fddd)", "change_of_net_moment_muB": 0.0}, "ground_state": {"method": "r²SCAN+rVV10", "program": "dft", "energy_above_hull_meV_per_atom": 26, "magnetic_order": "none"}, "notes_on_the_results": {"notes": ["Relaxing moves the nearest atoms: 2 Ge by 0.20 Å inwards. The only distance that shortens by 0.4 Å or more, to under 3.6 Å, is Ge–Ge, from 3.48 to 2.78 Å.", "The crystal's gap in r²SCAN+rVV10 is 1.51 eV, and the vacancy leaves 2.0 empty states in it, about 1.1 eV above the valence band. Its filled levels lie in the valence band or near it, so any electrons that it frees lie that low, which doesn't rule out a deep donor.", "A learned potential (PET-OMat) gave DFT its first guess, and found no other low minimum by pushing the atoms around this vacancy. From the undistorted crystal, DFT reached the same energy.", "The remaining notes are on the crystal's structure and ground state.", "The crystal lies 26 meV per atom above another structure of this formula, a measured one (COD 1528803) in space group I-42d, whose strongest bonds, judged by their lengths, form a three-dimensional network."]}, "run_times": {"this_property": ["The learned potential PET-OMat, relaxations of a supercell with a vacancy (59 atoms, 1 defect position): 35 s on 16 vCPUs (AMD EPYC).", "r²SCAN+rVV10 relaxation in a fixed cell, 3 runs (6 k-points): from 17 s (59 atoms, 5 steps) to 31 s (59 atoms, 6 steps) on 16 vCPUs, summing to 72 s.", "r²SCAN+rVV10 single point, 6 runs (59 atoms): from 7 s (6 k-points) to 41 s (6 k-points, spin-polarised) on 16 vCPUs, summing to 2.1 min.", "r²SCAN+rVV10 single point, 2 runs (6 atoms): 9 s (60 k-points) and 15 s (180 k-points) on 4 vCPUs (Intel Xeon).", "Together these used 64 vCPU-minutes.", "Its runs, timed or not, include those on the perfect crystal, but not any shared ones behind its element's energy."]}}